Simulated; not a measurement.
{"formula": "BaSrCeBiO6", "space_group": "P-1", "property": "orbital make-up of the electronic states", "method": {"name": "r²SCAN, with Löwdin's projections of the states", "program": "our DFT code", "known_error": "In our tests on 61 crystals, our DFT code and VASP agreed within 0.05 eV on a centre and 1 point on a share nine times in ten, but another choice of orbitals often changes a share by 10 to 60% of itself, and typically moves a centre by 0.1 eV, or by 0.3 for an early metal's d and 0.7 for a metal's p."}, "notes": ["Our DFT code projects the states on free atoms' orbitals, made orthogonal by Löwdin's method, and our own script averages over energy, so counts and shares are approximate.", "A shell's centre is the mean energy of the middle 80% of its filled states, over all its element's atoms, and its marks are the means around their 10% and 90% points. Its count includes its share of the bonds, so a formally empty shell has one too.", "What a shell has below the lowest energy that is counted, as in the 2s bands of N, O and F, is left out, so its count can be short.", "Energies are from the valence-band top, and states are counted down to −12 eV, or −17 for Ba 5p and Bi 6s. A shell may have gaps between its marks, so its centre is a mean and needn't be a level. Weight in a distant band can pull a mark far out, and the centre too.", "The shares of the highest filled and the lowest empty state are means over any states that are degenerate with them. Those within 0.3 eV can differ, since a flatter band nearby can outweigh that state.", "The rest of the states lies in shells that aren't named, such as most elements' outer s, or in no orbital, as between the atoms. Most metals' empty p shells aren't projected on, so their neighbours' counts and shares take in part of that weight.", "The empty d shells of Ba and Sr are projected on for the shares, and not for the counts.", "The d shells of Ba, Sr and Ce are wide enough to take in part of the neighbours' states, so their weight in the filled states can be too high.", "These states are calculated without spin–orbit coupling, which would split Ba 5p, Bi 6p and Ce 4f."], "caution": "The crystal's structure or ground state is in some doubt; see the notes after the results.", "values": {"filled_shells": {"Ba 5p": {"electrons_per_atom": 5.9, "centre_eV": -11.96, "lower_mark_eV": -12.1, "upper_mark_eV": -11.1}, "Ce 5d": {"electrons_per_atom": 1.5, "centre_eV": -3.69, "lower_mark_eV": -5.3, "upper_mark_eV": -2.6}, "Ce 4f": {"electrons_per_atom": 1.0, "centre_eV": -2.23, "lower_mark_eV": -3.6, "upper_mark_eV": -0.4}, "Bi 6s": {"electrons_per_atom": 1.4, "centre_eV": -9.26, "lower_mark_eV": -11.3, "upper_mark_eV": -2.6}, "Bi 6p": {"electrons_per_atom": 1.2, "centre_eV": -4.69, "lower_mark_eV": -5.4, "upper_mark_eV": -3.3}, "O 2p": {"electrons_per_atom": 5.0, "centre_eV": -2.92, "lower_mark_eV": -4.7, "upper_mark_eV": -1.9}}, "shares_within_0.3_eV_of_the_valence_band_top_percent": {"O 2p": 53, "Ce 4f": 21, "Bi 6s": 17, "Ce 5d": 2, "Ba 5d": 1, "Sr 4d": 1, "the rest": 5}, "shares_within_0.3_eV_of_the_conduction_band_bottom_percent": {"Ce 4f": 48, "O 2p": 26, "Bi 6s": 16, "Ce 5d": 3, "Sr 4d": 1, "the rest": 6}, "shares_of_the_highest_filled_state_percent": {"O 2p": 49, "Ce 4f": 29, "Bi 6s": 16, "Ba 5d": 1, "the rest": 4}, "shares_of_the_lowest_empty_state_percent": {"O 2p": 46, "Bi 6s": 30, "Ce 5d": 14, "Sr 4d": 1, "the rest": 8}}, "structure": {"cell": {"a": 6.089, "b": 6.206, "c": 8.68, "alpha": 89.92, "beta": 89.91, "gamma": 89.84}, "sites": [["Ba", "2i", 0.0065, 0.5337, 0.7526], ["Sr", "2i", 0.4845, 0.0422, 0.752], ["Ce", "1a", 0, 0, 0], ["Ce", "1h", 0.5, 0.5, 0.5], ["Bi", "1b", 0, 0, 0.5], ["Bi", "1e", 0.5, 0.5, 0], ["O", "2i", 0.0981, 0.0095, 0.2662], ["O", "2i", 0.1932, 0.2894, 0.9603], ["O", "2i", 0.2107, 0.2682, 0.542], ["O", "2i", 0.2724, 0.794, 0.5544], ["O", "2i", 0.2958, 0.8107, 0.9472], ["O", "2i", 0.4254, 0.5465, 0.2629]], "relaxed_in": "r²SCAN", "starting_structure": "a calculated one from the Materials Project"}, "ground_state": {"method": "r²SCAN", "program": "our DFT code", "energy_above_hull_meV_per_atom": 35, "magnetic_order": "none"}, "notes_on_the_results": {"notes": ["The highest energy at which Ba 5p holds most of the states is −11.80 eV, and the next band begins 1.70 eV above that.", "The remaining notes are on the crystal's structure and ground state.", "Learned potentials relaxed some other structures of this formula and put them higher, and DFT didn't calculate them, so one may still be lower.", "At its size, the gap in r²SCAN is typically 20 to 40% too narrow, by our tests, and can be under half the real one."]}, "run_times": {"this_property": ["Our DFT code, r²SCAN single point with density of states, 2 runs (20 atoms, 100 k-points, 567-point k-mesh for the density of states): 2.2 to 2.5 min each on 16 vCPUs (Intel Xeon).", "Of these, the runs added for the analysis of the shells (methods run: r²SCAN) used 39 vCPU-minutes.", "Of these, the runs added for the analysis of the band edges (methods run: r²SCAN) used 36 vCPU-minutes.", "A calculation may also rest on runs that weren't added for it."]}}